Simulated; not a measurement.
{"formula": "Cs3SrSn2Br9", "space_group": "P-3m1", "property": "Bader charges", "method": {"name": "r²SCAN+rVV10, with Bader's analysis of the density", "program": "our DFT code", "known_error": "In our tests on over 100 crystals, our DFT code's and VASP's mean charges of an element differed by 0.01 e in the median, and by about 0.3 e at most, in perchlorates, where our DFT code's match a calculation with all the electrons."}, "notes": ["Sites are numbered by element in the order of the structure's list, and are given only where an element's atoms differ by 0.05 e or more.", "A Bader charge is not an oxidation state: in a salt it's usually smaller, and in an alloy it also counts how the atoms share the space.", "Our own script averages the atoms' charges, and gives any maximum of the density on a bond between two like atoms of a non-metal or metalloid to those atoms.", "The values leave out spin–orbit coupling.", "The remaining notes are on the crystal's structure and ground state.", "The gap of a halide in r²SCAN+rVV10 is typically 25 to 35% too narrow, by our tests.", "With spin–orbit coupling a gap in r²SCAN+rVV10 is usually too narrow, so it needn't be nearer the real one than the gap without."], "values": {"mean_charges_e": {"Cs": 0.89, "Sr": 1.55, "Sn": 1.21, "Br": -0.74}, "charges_of_unlike_sites_e": {"Br1": -0.7, "Br2": -0.76}, "mean_basin_volumes_Å3": {"Cs": 44.6, "Sr": 18.4, "Sn": 21.9, "Br": 43.7}}, "structure": {"cell": {"a": 8.253, "c": 10.11}, "sites": [["Cs", "1a", 0, 0, 0], ["Cs", "2d", "1/3", "2/3", 0.3311], ["Sr", "1b", 0, 0, 0.5], ["Sn", "2d", "1/3", "2/3", 0.8376], ["Br", "3e", 0.5, 0, 0], ["Br", "6i", 0.1686, 0.8314, 0.6692]], "relaxed_in": "r²SCAN+rVV10", "starting_structure": "a calculated one from the Alexandria database"}, "ground_state": {"method": "r²SCAN+rVV10", "program": "our DFT code", "energy_above_hull_meV_per_atom": 34, "magnetic_order": "none"}, "run_times": {"this_property": ["Our DFT code, r²SCAN+rVV10 single point with Bader charges (15 atoms, 100 k-points): 15 s on 16 vCPUs (Intel Xeon)."]}}